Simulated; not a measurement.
{"formula": "GaAl3N4", "space_group": "Cm", "property": "surface energy and band edges", "of": {"face": "(0 0 1)", "terminations": ["Al, with N at 0.52 Å and N at 0.93 Å beneath it as cut", "Ga, with N at 1.13 Å beneath it as cut"]}, "method": {"name": "r²SCAN on a slab, with HSE06 for the band edges that are marked so", "program": "dft", "known_error": "We haven't tested such a face's values against measurement."}, "notes": ["The surface stress is rough: in our test on one face of a metal, it went from 0.8 to 1.9 N/m with the mesh and the thickness.", "The cut breaks 11.2 Ga–N (1.94 to 1.95 Å) and 5.6 Al–N (1.90 Å) bonds per nm², for the two new faces together.", "The slab's two sides differ, so its energy and stress are their means, and any pair of numbers is in the order of the terminations.", "The slab is bare and stoichiometric. A learned potential (PET-OMat) chose its cut and starting positions, from which r²SCAN relaxed it, with its middle held. A reconstruction may have been missed.", "The remaining notes are on the crystal's structure and ground state.", "The gap in r²SCAN is typically 20 to 30% too narrow, by our tests."], "caution": "Some of these results are doubtful; see the notes after them.", "values": {"mean_surface_energy_J_per_m2": 3.22, "ionisation_energy_eV": null, "electron_affinity_eV": null, "mean_tensile_surface_stress_averaged_over_directions_N_per_m": -0.3, "outer_atoms_move_out_from_slab_middle_A": [{"Al": -0.31}, {"Ga": -0.25}]}, "structure": {"cell": {"a": 11.437, "b": 3.125, "c": 5.41, "beta": 118.23}, "sites": [["Ga", "2a", 0, 0, 0], ["Al", "2a", 0.2479, 0, 0.5825], ["Al", "2a", 0.4992, 0, 0.4999], ["Al", "2a", 0.7503, 0, 0.0836], ["N", "2a", 0.1937, 0, 0.1936], ["N", "2a", 0.4357, 0, 0.7633], ["N", "2a", 0.6886, 0, 0.6899], ["N", "2a", 0.9389, 0, 0.2791]], "relaxed_in": "r²SCAN", "starting_structure": "an ordered model of a disordered alloy, made by putting other elements into a structure from the Materials Project or the Crystallography Open Database and relaxing it with the learned potential PET-OMat", "slab": {"atoms": 40, "thickness_A": 23.8, "surface_cell": {"a": 3.13, "b": 5.93, "gamma": 74.7}}}, "ground_state": {"method": "r²SCAN", "program": "dft", "energy_above_hull_meV_per_atom": 5, "magnetic_order": "none"}, "notes_on_the_results": {"notes": ["Once relaxed, the slab seems to have an electric field inside, which tilts its levels from one face to the other. So its levels are unreliable, and aren't given as values.", "Relaxing forms new Ga–N bonds of 2.09 Å in place of severed ones.", "It moves Ga atoms by up to 1.1 Å, so the values are of a face that has rearranged, and may no longer end as it was cut.", "The slab has no gap, because its faces have states of their own or charge passes between them. Moments or a larger reconstruction could open a gap and lower the energy."]}, "run_times": {"this_property": ["The learned potential PET-OMat, first guess at the structure, which DFT may not use (8 atoms): 10 s on 4 vCPUs (Intel Xeon).", "The learned potential PET-OMat, screening and relaxations of candidate slabs, 4 runs (at most 128 atoms): from 51 s (1 face) to 3.0 min (14 faces) on 16 vCPUs, summing to 6.5 min.", "r²SCAN single point, 16 runs: from 9 s (24 atoms, 28 k-points, cell with vacuum) to 2.0 min (40 atoms, 180 k-points, cell with vacuum) on 16 vCPUs (AMD EPYC), summing to 12 min.", "r²SCAN single point, 7 runs: from 9 s (8 atoms, 140 k-points) to 56 s (32 atoms, 14 k-points, cell with vacuum) on 4 vCPUs, summing to 2.6 min.", "r²SCAN relaxation in a fixed cell (32 atoms, 12 k-points, cell with vacuum, 5 steps): 43 s on 4 vCPUs (Intel Xeon Platinum 8488C).", "r²SCAN relaxation in a fixed cell, 7 runs (cell with vacuum): from 13 s (24 atoms, 18 k-points, 5 steps) to 76 s (40 atoms, 84 k-points, 5 steps) on 16 vCPUs (AMD EPYC), summing to 4.1 min.", "r²SCAN single point with band energies (48 atoms, 14 k-points, bands at 23 k-points, cell with vacuum): 37 s on 16 vCPUs (AMD EPYC).", "r²SCAN single point with band energies, 2 runs (8 atoms, bands at 1 k-point): 4 s (72 k-points) and 4 s (80 k-points) on 4 vCPUs (Intel Xeon).", "HSE06 single point (8 atoms, 72 k-points): 5 s on 16 vCPUs (AMD EPYC).", "HSE06 single point, 3 runs (cell with vacuum): from 3.2 min (32 atoms, 8 k-points) to 6.1 min (24 atoms, 28 k-points) on 16 vCPUs (AMD EPYC), summing to 14 min.", "Together these used 10 vCPU-hours.", "These runs were for 4 cuts of its faces together."]}}